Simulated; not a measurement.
{"formula": "BiNbO4", "space_group": "Pnna", "property": "relaxed structure and ground state", "method": {"name": "revPBE+D3", "program": "dft", "in_general": "The crystal is relaxed with density functional theory in a plane-wave PAW code, using revPBE+D3, with spin. That is revPBE, a GGA functional, with the D3(BJ) correction for dispersion forces. DFT starts from a learned potential's guess (PET-MAD or PET-OMat) where that lies near the starting structure, and from the starting structure too where the guess goes far. A few collinear magnetic orders are tried wherever a moment survives, and the relaxation keeps the starting symmetry unless such an order lowers it. All this is at 0 K, for perfectly ordered crystals, without zero-point energy, spin–orbit coupling or a Hubbard U.", "caveats": ["Spin–orbit coupling, which is left out, may narrow this gap. In our tests on 266 insulators with bismuth, pooled over methods from PBE and r²SCAN to hybrids and G₀W₀, it took 0.45 eV off the gap in the median, and up to 1.7."]}, "structure": {"cell": {"a": 5.735, "b": 11.644, "c": 5.019}, "sites": [["Bi", "4c", 0.25, 0, 0.2256], ["Nb", "4d", 0.6588, 0.25, 0.25], ["O", "8e", 0.0827, 0.0995, 0.916], ["O", "8e", 0.1364, 0.6907, 0.0019]], "relaxed_in": "revPBE+D3", "starting_structure": "a measured one from the Crystallography Open Database", "before_relaxation": {"space_group": "Pnna", "cell": {"a": 5.683, "b": 11.717, "c": 4.985}, "sites": [["Bi", "4c", 0.25, 0, 0.2186], ["Nb", "4d", 0.6502, 0.25, 0.25], ["O", "8e", 0.083, 0.097, 0.907], ["O", "8e", 0.145, 0.686, 0.005]]}}, "values": {"volume_Å3_per_atom": 13.96, "density_g_per_cm3": 7.25, "formation_energy_eV_per_atom": -2.031, "band_gap_eV": 3.07, "least_direct_gap_eV": 3.15, "magnetic_order": "none"}, "measured": ["Measured at an unlisted temperature: a = 5.683 Å, b = 11.717 Å and c = 4.985 Å (Lee et al., Journal of Solid State Chemistry 174, 310, 2003; COD 1532718). The relaxed volume is 1.0% larger. In the measured cell, the relaxed fractional coordinates put every atom within 0.08 Å of its measured place."], "notes_on_the_results": {"notes": ["Relaxed BiNbO₄: space group Pnna, 24 atoms in the primitive cell, 13.96 Å³ per atom, 7.25 g/cm³", "Neighbours: Bi has 6 O (2 at 2.16, 2 at 2.34 and 2 at 2.69 Å). Nb has 6 O (2 at 1.86, 2 at 1.99 and 2 at 2.21 Å) [NbO₆ octahedron, uneven bonds, angles 78 to 102°]. O1 has 1 Nb at 1.99 Å and 2 Bi at 2.16 and 2.34 Å. O2 has 2 Nb at 1.86 and 2.21 Å (139° apart) and 1 Bi at 2.69 Å. The shortest Bi–Bi distance is 3.65 Å, Bi–Nb 3.74 Å and Nb–Nb 3.81 Å.", "Formation energy: −2.031 eV per atom, from rhombohedral Bi (space group R-3m), bcc Nb (space group Im-3m) and O₂ molecules.", "Magnetism: no moments survive from a start with parallel spins.", "Band gap (revPBE+D3): 3.07 eV, indirect, from Γ to a point near k = (0.24, 0, 0). At their nearest, the two edges' k-points lie 0.26 Å⁻¹ apart. The least direct gap is 3.15 eV, at a point near k = (0.14, 0, 0). Spin–orbit coupling, which is left out, may narrow this gap. In our tests on 266 insulators with bismuth, pooled over methods from PBE and r²SCAN to hybrids and G₀W₀, it took 0.45 eV off the gap in the median, and up to 1.7. Here k is in the reciprocal axes of the conventional cell."]}, "run_times": {"this_calculation": ["revPBE+D3 single point, 2 runs (24 atoms): 18 s (24 k-points, spin-polarised) and 86 s (120 k-points) on 4 vCPUs (Intel Xeon).", "revPBE+D3 relaxation (24 atoms, 24 k-points, 6 steps): 74 s on 4 vCPUs (Intel Xeon).", "revPBE+D3 single point with band energies (24 atoms, 24 k-points, bands at 77 k-points): 20 s on 16 vCPUs (AMD EPYC).", "revPBE+D3 single point with band energies (24 atoms, 24 k-points, bands at 35 k-points): 18 s on 4 vCPUs (Intel Xeon).", "s-dftd3, D3 dispersion energies at several volumes (24 atoms): 1 s on 4 vCPUs (AMD EPYC).", "Together these used 18 vCPU-minutes."]}}